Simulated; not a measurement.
{"formula": "Na2CaCdSb2", "space_group": "Pmc2_1", "property": "effective masses", "method": {"name": "r²SCAN+rVV10 without spin–orbit coupling or phonons, as the bare bands' conductivity masses, averaged over each edge's carriers at 300 K", "program": "The DFT code and BoltzTraP2 26.3.1", "known_error": "In our tests against HSE06 with spin–orbit coupling, r²SCAN's mean masses were 8% off for the electrons of 12 semiconductors and 13% off for the holes of nine, which were mostly too light."}, "notes": ["A carrier's mass is the harmonic mean over directions.", "The distance to the next band is the least at one k-point, among the states within 0.1 eV of the edge.", "Spin–orbit coupling on its heavy atoms can change the masses markedly.", "Coordinates of k are in the reciprocal axes of the conventional cell.", "The remaining notes are on the crystal's structure and ground state.", "Without spin–orbit coupling, a narrow gap in r²SCAN+rVV10 of a compound of Sb, Te, Hg or Tl can be too wide as well as too narrow.", "With spin–orbit coupling a gap in r²SCAN+rVV10 is usually too narrow, so it needn't be nearer the real one than the gap without."], "structure": {"cell": {"a": 4.657, "b": 9.086, "c": 7.797}, "sites": [["Na", "2a", 0, 0.1702, 0], ["Na", "2b", 0.5, 0.079, 0.3196], ["Ca", "2a", 0, 0.4423, 0.3729], ["Cd", "2b", 0.5, 0.3123, 0.7124], ["Sb", "2a", 0, 0.1558, 0.6022], ["Sb", "2b", 0.5, 0.3806, 0.088]], "relaxed_in": "r²SCAN+rVV10", "starting_structure": "a calculated one, made by putting other elements into a structure from the Materials Project or the Crystallography Open Database and relaxing it with the learned potential PET-OMat"}, "values": {"electron_mass_mₑ": 0.17, "electron_masses_by_direction_mₑ": {"along a": 0.13, "along c": 0.17, "along b": 0.25}, "electron_density_of_states_mass_mₑ": 0.16, "effective_density_of_conduction_states_at_300_K_per_cm3": 1.6e+18, "conduction_bottom_at": "Γ", "distance_to_the_next_conduction_band_eV": 0.32, "hole_mass_mₑ": 0.41, "hole_masses_by_direction_mₑ": {"along a": 0.17, "along c": 0.88, "along b": 8.4}, "hole_density_of_states_mass_mₑ": 1.2, "effective_density_of_valence_states_at_300_K_per_cm3": 3.2e+19, "valence_top_at": "zone-boundary point k = (0, 0.5, 0)", "distance_to_the_next_valence_band_eV": 0.01}, "ground_state": {"method": "r²SCAN+rVV10", "program": "dft", "energy_above_hull_meV_per_atom": 0, "magnetic_order": "none"}, "run_times": {"this_property": ["r²SCAN+rVV10 single point with band energies, 6 runs (12 atoms, 72 k-points): from 20 s (bands at 320 k-points) to 37 s (bands at 249 k-points) on 16 vCPUs, summing to 2.6 min.", "BoltzTraP2, band interpolation and Boltzmann transport (12 atoms, 5 bands, 656 irreducible k-points): 14 s on 4 vCPUs (AMD EPYC).", "Together these used 43 vCPU-minutes."]}}